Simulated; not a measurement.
{"formula": "La3Co3In", "space_group": "Cmcm", "property": "magnetic ground state among collinear orders", "method": {"name": "r²SCAN", "program": "dft", "known_error": "On metals of V to Ni other than oxides and halides in our tests, it told rightly whether a magnet has a net moment or is an antiferromagnet in 82 of 96, made strong magnets' net moments 14% too large on average, and gave moments to 13 of 22 that have no magnetic order. Its competing phases and elements may have used any of our builds. Put on one zero, their energies agreed within 0.13 meV per atom in nine of ten, but about one magnetic run in fifty ended in another state."}, "notes": ["The moments are spins alone, and a site's is that within a sphere whose radius is about 0.4 of its atom's shortest bond.", "A label such as La1 counts that element's sites, in the structure's order.", "r²SCAN puts the magnetic metals Cr, Fe and Co too low in energy beside many of their compounds, so one that has been made can seem unstable, most of all where that element is among its competing phases.", "Plain r²SCAN's moments in the antiferromagnetic metals that we tested were about right where the measured ones are large, but 1 to 2 μB too high where those are about 2 μB or less. Plain r²SCAN also gives moments, small or large, to many metals that have no magnetic order."], "caution": "Some of these results are doubtful; see the notes after them.", "values": {"magnetic_order": "antiferromagnetic", "kind_of_order_is_decided_in_this_method": true, "net_moment_μB_per_formula_unit": 0.0, "site_moments_μB": {"La1": [0.12, -0.12], "La2": [0.11, -0.11], "Co1": [1.54, -1.54], "Co2": [1.49, -1.49]}, "list_of_orders": [{"order": "the ground state's order (spins opposed in none of the Co2–Co2 pairs at 3.44 Å, none of the Co1–Co1 pairs at 4.41 Å and all of the Co2–Co2 pairs at 5.05 Å)", "energy_meV_per_magnetic_atom": -31}, {"order": "spins opposed in all of the Co2–Co2 pairs at 3.44 Å, all of the Co1–Co1 pairs at 4.41 Å and half of the Co2–Co2 pairs at 5.05 Å", "energy_meV_per_magnetic_atom": -15.3}, {"order": "spins opposed in none of the Co2–Co2 pairs at 3.44 Å, all of the Co1–Co1 pairs at 4.41 Å and half of the Co2–Co2 pairs at 5.05 Å", "energy_meV_per_magnetic_atom": -6.3}, {"order": "parallel spins", "energy_meV_per_magnetic_atom": 0}]}, "structure": {"cell": {"a": 4.406, "b": 10.717, "c": 13.719}, "sites": [["La", "4c", 0, 0.001, 0.25], ["La", "8f", 0, 0.289, 0.1032], ["Co", "4c", 0, 0.686, 0.25], ["Co", "8f", 0, 0.4134, 0.6053], ["In", "4a", 0, 0, 0]], "relaxed_in": "r²SCAN", "starting_structure": "a guess, made by putting other elements into a known structure and scaling its cell"}, "ground_state": {"method": "r²SCAN", "program": "dft", "energy_above_hull_meV_per_atom": 142}, "notes_on_the_results": {"notes": ["By their coarse meshes of k-points, the list's energies can be several meV off.", "Spins are parallel out to 4.95 Å, and opposed in all of the Co2–Co2 pairs at 5.05 Å and in all of the Co1–Co2 pairs at 5.22 Å. The spins form alternating (100) layers, 2.2 Å apart.", "This is the lowest state found from 31 collinear starts. The list's distances and energies, per Co, are from rougher runs with fewer k-points, on one structure close to the final one. With the two compared states relaxed and with the full k-points, this state lies 23 meV per Co below parallel spins. The list leaves out further states, from +17.2 up."]}}